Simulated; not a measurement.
{"formula": "VRu", "space_group": "Pm-3m", "property": "surface energy and work function", "of": {"face": "(1 0 0)", "termination": "half a plane of Ru, with V at 1.50 Å beneath it as cut"}, "method": {"name": "r²SCAN on a slab", "program": "dft", "known_error": "In our r²SCAN tests on four faces of Fe and Ni, work functions were 0.25 to 1.0 eV too low, and Fe's mean surface energy matched measurement; other magnets' are untested."}, "notes": ["Those differ slightly, which adds to the error of any difference between the runs, and can by itself fail a check.", "The slab was started in the crystal's magnetic order, and no other was tried at the face.", "The surface stress is rough: in our test on one face of a metal, it went from 0.8 to 1.9 N/m with the mesh and the thickness.", "The moments are sizes, for each element's outermost atoms, however deep those lie. Each is within a sphere whose radius is about 0.4 of its atom's shortest bond, so a change in that bond at the face changes the value by that alone.", "The cut leaves half of one plane on each side, and a face that ends in a whole plane can have very different values.", "The cut breaks 44.6 V–Ru (2.60 Å), 33.4 Ru–Ru (3.00 Å) and 11.1 V–V (3.00 Å) bonds per nm², for the two new faces together.", "The slab is bare and stoichiometric. A learned potential (PET-OMat) chose its cut and starting positions, from which r²SCAN relaxed it. A reconstruction may have been missed, and no other thickness was tried.", "The remaining notes are on the crystal's structure and ground state.", "A real form can lie above another if it is made at high pressure or temperature. DFT can also misrank two forms, as r²SCAN puts rutile above anatase, and hcp Co above bcc.", "r²SCAN can give a metal moments that are too large, or that the real one lacks, and can choose the wrong order."], "structure": {"cell": {"a": 2.996}, "sites": [["V", "1a", 0, 0, 0], ["Ru", "1b", 0.5, 0.5, 0.5]], "relaxed_in": "r²SCAN", "starting_structure": "a measured one from the Crystallography Open Database", "slab": {"atoms": 20, "thickness_A": 15.0, "surface_cell": {"a": 4.24, "b": 4.24, "gamma": 90.0}}}, "values": {"surface_energy_J_per_m2": 2.97, "work_function_eV": 3.65, "tensile_surface_stress_averaged_over_directions_N_per_m": 3.2, "outer_atoms_move_out_from_slab_middle_A": {"Ru": -0.3}, "moment_within_spheres_of_topmost_atoms_μB": {"V": 1.14}, "their_moment_within_spheres_in_the_crystal_μB": {"V": 0.93}}, "ground_state": {"method": "r²SCAN", "program": "dft", "energy_above_hull_meV_per_atom": 17, "magnetic_order": "ferromagnetic"}, "notes_on_the_results": {"notes": ["Another cut of this face gives 2.64 J/m², as the mean of its two sides.", "The remaining notes are on the crystal's structure and ground state.", "The crystal's relaxation began in space group P4/mmm with 2 atoms in the primitive cell, and ended within 0.03 Å of the higher symmetry of space group Pm-3m.", "Another structure of this formula, one from OQMD in space group Pmma, lies 6 meV per atom below the crystal."]}, "run_times": {"this_property": ["The learned potential PET-OMat, first guess at the structure, which DFT may not use (2 atoms): 7 s on 4 vCPUs (AMD EPYC).", "The learned potential PET-OMat, screening and relaxations of candidate slabs, 3 runs (at most 96 atoms): from 17 s (1 face) to 64 s (7 faces) on 16 vCPUs, summing to 1.8 min.", "r²SCAN relaxation in a fixed cell, 4 runs (spin-polarised, cell with vacuum): from 24 s (10 atoms, 169 k-points, 4 steps) to 4.2 min (28 atoms, 45 k-points, 8 steps) on 16 vCPUs (AMD EPYC), summing to 5.8 min.", "r²SCAN single point, 7 runs (spin-polarised): from 11 s (4 atoms, 3,718 k-points) to 3.8 min (28 atoms, 104 k-points, cell with vacuum) on 16 vCPUs (AMD EPYC), summing to 7.5 min.", "r²SCAN single point, 3 runs (2 atoms, spin-polarised): from 31 s (7,942 k-points) to 49 s (7,657 k-points) on 4 vCPUs (AMD EPYC), summing to 2.0 min.", "r²SCAN relaxation in a fixed cell (14 atoms, 81 k-points, spin-polarised, cell with vacuum, 5 steps): 3.7 min on 16 vCPUs (AMD EPYC).", "Together these used 5.2 vCPU-hours.", "These runs were for 5 cuts of its faces together."]}}